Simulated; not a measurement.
{"formula": "BaNiF4", "space_group": "Cmc2_1", "property": "relaxed structure and formation energy", "method": {"name": "r²SCAN+U (U = 2.4 eV on Ni)", "program": "dft", "known_error": "On oxides and halides with a U in our tests, it missed measured formation enthalpies by 0.03 eV per atom and volumes by 1% on average. Its competing phases and elements may have used any of our builds. Put on one zero, their energies agreed within 0.13 meV per atom in nine of ten, but about one magnetic run in fifty ended in another state."}, "notes": ["A learned potential took the relaxation's first steps, and DFT finished it. No distortion of lower symmetry was looked for, except any that an order of spins or orbitals brings, so the crystal may be unstable against one.", "The hull is built from a list of measured and predicted phases of these elements, in the same method. Most of those were relaxed by a learned potential and then loosely by DFT, which in a few left the potential's cell as it was.", "The energies of the metals with a U, and of O₂, F₂ and Cl₂, each have a shift that is fitted to measured formation enthalpies.", "In our tests on fluorides of Cr and Co, the method favoured the metal's higher valence by about 0.2 eV per metal atom, which bears on the energy above the hull.", "A label such as F1 counts that element's sites, in the structure's order.", "The formation energy is relative to bcc Ba, Ni's fitted energy and F₂'s fitted energy.", "Its gap is called direct or indirect in the zone of the magnetic cell, which is twice as large as the crystal's primitive cell and folds its bands.", "In our tests on five chlorides and bromides, the gap in r²SCAN with a U was up to 1.5 eV too narrow. We have tested no fluoride, whose gap may be several eV too narrow.", "r²SCAN+U can choose the wrong magnetic order, or give one to a crystal that really has none."], "values": {"formation_energy_eV_per_atom": -3.273, "energy_above_hull_meV_per_atom": 2, "band_gap_eV": 5.0, "gap_is_direct": true, "least_direct_gap_eV": 5.0, "density_g_per_cm3": 5.16, "volume_Å3_per_atom": 14.59, "magnetic_order": "antiferromagnetic", "kind_of_order_is_decided_in_this_method": true, "net_moment_μB_per_formula_unit": 0.0, "dimensions_of_bonding": 3, "is_polar": true, "nearest_neighbours_Å": {"Ni–F": 1.95, "Ba–F": 2.62}, "neighbours": {"Ba": "11 F at 2.62 to 3.28 Å [2 more F at 3.83 Å]", "Ni": "6 F at 1.95 to 2.09 Å [NiF₆ octahedron, angles 80 to 97°]", "F1": "2 Ni at 2.09 Å (173° apart) and 3 Ba (1 at 2.82, 1 at 3.27 and 1 at 3.28 Å)", "F2": "1 Ni at 1.97 Å and 3 Ba (1 at 2.65 and 2 at 2.70 Å)", "F3": "1 Ni at 1.95 Å and 3 Ba (2 at 2.62 and 1 at 3.02 Å)", "F4": "2 Ni at 1.98 and 2.03 Å (149° apart) and 2 Ba at 2.84 Å"}, "shortest_distances_of_other_pairs_Å": {"Ba–Ni": 3.5, "Ni–Ni": 3.87}, "lowest_mixture_of_other_formulas": [{"formula": "Ba6Ni7F26", "space_group": "Immm", "share_of_atoms": 0.929, "formation_energy_eV_per_atom": -3.204, "structure_is_by_analogy": true}, {"formula": "BaF2", "space_group": "Fm-3m", "share_of_atoms": 0.071, "formation_energy_eV_per_atom": -4.197, "structure_is_from": "the Materials Project"}], "energy_above_that_mixture_meV_per_atom": 2}, "measured": ["Measured at an unlisted temperature: a = 4.159 Å, b = 14.492 Å and c = 5.808 Å (Kim et al., Journal of the American Chemical Society, 2010; COD 4103705). The relaxed volume is the same. In the measured cell, the relaxed fractional coordinates put every atom within 0.03 Å of its measured place.", "The measured magnetic order is antiferromagnetic, with neighbouring moments antiparallel within puckered sheets, at 4.2 K, by neutron diffraction, on a powder (Cox et al., Journal of Applied Physics, 1970).", "The measured ordered moment of its Ni atoms is about 2 μB, at 4.2 K, by neutron diffraction, on a powder (Cox et al., Journal of Applied Physics, 1970).", "The measured direction of the moments is along the 14.5 Å axis, at 4.2 K, by neutron diffraction, on a powder (Cox et al., Journal of Applied Physics, 1970).", "The measured spontaneous polarisation is 6.7 μC/cm², along c, by ferroelectric switching, on a single crystal (quoted by Borisov et al., ACS Applied Materials & Interfaces, 2016). In this crystal's measurements the axes have been renamed where needed, so that they should be the calculated cell's. The papers may name them otherwise.", "A real order can be non-collinear, or repeat over a longer distance than any of the few arrangements that are calculated.", "An ordered moment that is measured by neutrons includes the orbital part, and in an antiferromagnet is lowered by zero-point fluctuations of the spins, while a calculated one is the spin within a sphere.", "Measured: volume 14.59 Å³/atom (296 K, diffraction)."], "structure": {"cell": {"a": 4.171, "b": 14.468, "c": 5.801}, "sites": [["Ba", "4a", 0, 0.1453, 0], ["Ni", "4a", 0, 0.4117, 0.0376], ["F", "4a", 0, 0.0803, 0.542], ["F", "4a", 0, 0.3014, 0.2375], ["F", "4a", 0, 0.3318, 0.7663], ["F", "4a", 0, 0.4739, 0.3517]], "relaxed_in": "r²SCAN+U (U = 2.4 eV on Ni)", "before_relaxation": {"source": "a measured one from the Crystallography Open Database", "space_group": "Cmc2_1", "cell": {"a": 4.159, "b": 14.492, "c": 5.808}, "sites": [["Ba", "4a", 0, 0.1458, 0], ["Ni", "4a", 0, 0.4122, 0.0363], ["F", "4a", 0, 0.0798, 0.5411], ["F", "4a", 0, 0.302, 0.2384], ["F", "4a", 0, 0.3329, 0.7665], ["F", "4a", 0, 0.4757, 0.3497]]}}, "notes_on_the_results": {"notes": ["Through its 11 F, Ba shares faces with 2 Ba and 2 Ni, edges with 6 Ba and 5 Ni, and corners with 2 Ba. Through its 6 F, Ni shares faces with 2 Ba, edges with 5 Ba, and corners with 4 Ni (Ni–F–Ni 149 to 173°).", "Learned potentials relaxed some other structures of this formula and put them higher, and DFT didn't calculate them. The nearest is in space group I4/mcm, and is estimated to lie about 135 meV per atom higher.", "The relaxed crystal is itself among the listed phases, one from the Materials Project, and the Materials Project or the COD lists a sample in its space group.", "Occupations of the d shells' natural orbitals, out of 1 for each spin, with U = 2.4 eV on Ni: Ni, majority 1.00 × 5 and minority 1.00 × 3, 0.11, 0.10."]}, "run_times": {"relaxation_and_ground_state": ["r²SCAN+U single point, 10 runs: from 11 s (12 atoms, 48 k-points, light settings) to 49 s (12 atoms, 216 k-points, spin-polarised) on 4 vCPUs, summing to 3.8 min.", "r²SCAN+U single point, 2 runs (24 atoms, spin-polarised): 12 s (24 k-points, light settings) and 33 s (120 k-points) on 16 vCPUs.", "r²SCAN+U relaxation (12 atoms, 48 k-points, spin-polarised, 6 steps): 30 s on 4 vCPUs (AMD EPYC).", "r²SCAN+U single point with band energies, 2 runs (24 atoms, 120 k-points, spin-polarised): 49 s (bands at 28 k-points) and 91 s (bands at 84 k-points) on 16 vCPUs (Intel Xeon).", "Together these used 67 vCPU-minutes."]}}